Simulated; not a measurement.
{"formula": "Gd4Ga2O9", "space_group": "P2_1/c", "property": "effective masses", "method": {"name": "r²SCAN without spin–orbit coupling or phonons, as the bare bands' conductivity masses, averaged over each edge's carriers at 300 K", "program": "The DFT code and BoltzTraP2 26.3.1", "known_error": "We have no test on magnets or on bands as narrow as its holes', whose masses depend strongly on the functional, and whose real carriers often hop as small polarons."}, "notes": ["A carrier's mass is the harmonic mean over directions.", "The distance to the next band is the least at one k-point, among the states within 0.1 eV of the edge.", "Spin–orbit coupling on its heavy atoms can change the masses markedly.", "The moments are held in their order, which a real crystal may have lost at 300 K. Another order, even of nearly the same energy, can halve or double a heavy mass.", "The remaining notes are on the crystal's structure and ground state.", "The gap in r²SCAN is typically 20 to 30% too narrow, by our tests.", "r²SCAN can choose the wrong magnetic order, or give one to a crystal that really has none."], "caution": "The crystal's structure or ground state is in some doubt; see the notes after the results.", "structure": {"cell": {"a": 7.505, "b": 10.684, "c": 11.408, "beta": 108.21}, "sites": [["Gd", "4e", 0.0839, 0.1156, 0.4093], ["Gd", "4e", 0.235, 0.6141, 0.7175], ["Gd", "4e", 0.2756, 0.0953, 0.8021], ["Gd", "4e", 0.4083, 0.631, 0.0593], ["Ga", "4e", 0.0851, 0.6777, 0.3877], ["Ga", "4e", 0.4488, 0.1725, 0.122], ["O", "4e", 0.0226, 0.5221, 0.3224], ["O", "4e", 0.0342, 0.2285, 0.7487], ["O", "4e", 0.1153, 0.7378, 0.5422], ["O", "4e", 0.189, 0.0044, 0.6048], ["O", "4e", 0.317, 0.2365, 0.9726], ["O", "4e", 0.32, 0.7314, 0.3848], ["O", "4e", 0.335, 0.0016, 0.3923], ["O", "4e", 0.4326, 0.0052, 0.142], ["O", "4e", 0.4773, 0.2417, 0.7675]], "relaxed_in": "r²SCAN", "starting_structure": "a calculated one from the Materials Project"}, "values": {"electron_mass_mₑ": 0.5, "electron_masses_by_direction_mₑ": {"along b": 0.47, "at 9° from the normal to the bc plane": 0.5, "at 9° from c": 0.52}, "electron_density_of_states_mass_mₑ": 0.49, "effective_density_of_conduction_states_at_300_K_per_cm3": 8.5e+18, "conduction_bottom_at": "Γ", "distance_to_the_next_conduction_band_of_its_spin_eV": 0.63, "hole_mass_mₑ": 3.1, "hole_masses_by_direction_mₑ": {"at 15° from the normal to the bc plane": 1.4, "at 15° from c": 8.8, "along b": 9.0}, "hole_density_of_states_mass_mₑ": 3.7, "effective_density_of_valence_states_at_300_K_per_cm3": 1.8e+20, "valence_top_at": "Γ", "distance_to_the_next_valence_band_of_its_spin_eV": 0.01}, "ground_state": {"method": "r²SCAN", "program": "dft", "energy_above_hull_meV_per_atom": 27, "magnetic_order": "antiferromagnetic", "kind_of_order_is_decided_in_this_method": false}, "notes_on_the_results": {"notes": ["The remaining notes are on the crystal's structure and ground state.", "The magnetic order is undecided, since the lowest states are too close to rank with confidence."]}, "run_times": {"this_property": ["r²SCAN single point with band energies, 12 runs (60 atoms, 48 k-points, spin-polarised): from 1.9 min (bands at 5 k-points) to 9.9 min (bands at 104 k-points) on 16 vCPUs, summing to 86 min.", "BoltzTraP2, band interpolation and Boltzmann transport (60 atoms, 36 bands, 412 irreducible k-points): 18 s on 4 vCPUs (AMD EPYC).", "Together these used 23 vCPU-hours."]}}